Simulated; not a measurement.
{"formula": "Na5TaO5", "space_group": "C2/c", "property": "refractive index and optical absorption", "method": {"name": "r²SCAN by independent particles, moved to HSE06's gap, without excitons, local fields, phonons or spin–orbit coupling", "program": "our DFT code", "known_error": "In our tests on 54 crystals with direct gaps over 1.2 eV, it missed the refractive index measured below the gap by 3% on average, while Abbe numbers were about a quarter too high, and absorption near the edge was often only half the measured."}, "notes": ["The onsets share the error of HSE06's gap. In our tests on 35 oxides of early transition metals to which it gave over 4 eV, HSE06's gap was always wider than the measured one, mostly an edge of absorption, by 1.0 eV on average.", "The remaining notes are on the crystal's structure and ground state.", "In a wide-gap oxide of Ti, V, Nb, Ta, Mo or W, the gap in r²SCAN is typically 0 to 15% below the measured edge of absorption, by our tests."], "structure": {"cell": {"a": 6.264, "b": 10.199, "c": 9.984, "beta": 106.72}, "sites": [["Na", "4e", 0, 0.1699, 0.25], ["Na", "8f", 0.166, 0.3413, 0.0786], ["Na", "8f", 0.1705, 0.1147, 0.5492], ["Ta", "4e", 0, 0.5922, 0.25], ["O", "4e", 0, 0.4067, 0.25], ["O", "8f", 0.1318, 0.3286, 0.6182], ["O", "8f", 0.2033, 0.1068, 0.1047]], "relaxed_in": "r²SCAN", "starting_structure": "a calculated one from the Materials Project"}, "values": {"refractive_index_at_long_wavelengths": 1.68, "electronic_permittivity": 2.83, "refractive_index_at_589_nm": 1.71, "refractive_index_at_589_nm_by_polarisation": {"along b": 1.69, "at 35° from c": 1.71, "at 52° from a": 1.74}, "birefringence_at_long_wavelengths": 0.038, "birefringence_at_589_nm": 0.047, "abbe_number": 33, "onset_of_direct_absorption_at_1_per_μm_eV": 4.3, "onset_above_band_gap_eV": 0.18, "onset_of_direct_absorption_at_10_per_μm_eV": 5.73, "direct_absorption_at_589_nm_per_μm": 0, "efficiency_of_an_ideal_solar_cell_0.5_μm_thick_by_direct_absorption_percent": 0.0}, "ground_state": {"method": "r²SCAN", "program": "our DFT code", "energy_above_hull_meV_per_atom": 0, "magnetic_order": "none"}, "notes_on_the_results": {"notes": ["Every transition is moved up by 1.04 eV, which makes the least direct gap 4.12 eV, as in HSE06. That is also its band gap.", "The transition across r²SCAN's least direct gap, at Γ, is forbidden or nearly so: its Kane energy 2|p|²/m is under 0.01 eV. The first transition at that point whose mean Kane energy is 1 eV or more lies 2.82 eV higher.", "Some polarisation reaches 1 per μm at 4.24 eV, and at 4.83 eV all of them do, a spread of 0.60 eV. The first polarisation lies at 42° from a and the last along b, 90° apart.", "Up to 11 eV, the mean ε₂, smoothed, has peaks of 4.5 at 7.2 eV, 3.7 at 8.3 eV and 3.2 at 9.3 eV.", "The remaining notes are on the crystal's structure and ground state.", "An estimate puts this formula's other structure higher. It rests on a stored DFT result in ABINIT's r²SCAN, shifted by a fit to the scale of our DFT code's r²SCAN. Only the shift depends on a structure that a learned potential relaxed."]}, "run_times": {"this_property": ["Our DFT code, HSE06 single point with band energies (22 atoms, 18 k-points, bands at 4 k-points): 22 s on 16 vCPUs (AMD EPYC).", "Our DFT code, r²SCAN single point with independent-particle optics, 2 runs (22 atoms, 63 k-points): 24 s (1 k-point for the optics, 45 empty bands) and 8.4 min (76 empty bands) on 4 vCPUs (AMD EPYC).", "Together these used 41 vCPU-minutes."]}}